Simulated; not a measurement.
{"formula": "Co3Ga3Ge", "space_group": "R-3m", "property": "Bader charges", "method": {"name": "r²SCAN, with Bader's analysis of the density", "program": "our DFT code", "known_error": "In our tests on over 100 crystals, our DFT code's and VASP's mean charges of an element differed by 0.01 e in the median, and by about 0.3 e at most, in perchlorates, where our DFT code's match a calculation with all the electrons."}, "notes": ["A Bader charge is not an oxidation state: in a salt it's usually smaller, and in an alloy it also counts how the atoms share the space.", "Our own script averages the atoms' charges, and gives any maximum of the density on a bond between two like atoms of a non-metal or metalloid to those atoms.", "Electrons between the atoms, as in an electride, count as an atom's unless the density has a maximum there.", "The remaining notes are on the crystal's structure and ground state.", "r²SCAN puts the magnetic metals Cr, Fe and Co too low in energy beside many of their compounds, so one that has been made can seem unstable, most of all where that element is among its competing phases.", "r²SCAN can give a metal moments that are too large, or that the real one lacks, and can choose the wrong order."], "values": {"mean_charges_e": {"Co": -0.31, "Ga": 0.33, "Ge": -0.05}, "mean_basin_volumes_Å3": {"Co": 12.2, "Ga": 13.0, "Ge": 15.2}}, "structure": {"cell": {"a": 7.966, "c": 4.949}, "sites": [["Co", "9d", 0.5, 0, 0.5], ["Ga", "9e", 0.5, 0, 0], ["Ge", "3a", 0, 0, 0]], "relaxed_in": "r²SCAN", "starting_structure": "a calculated one from the Alexandria database"}, "ground_state": {"method": "r²SCAN", "program": "our DFT code", "energy_above_hull_meV_per_atom": 73, "magnetic_order": "ferromagnetic"}, "run_times": {"this_property": ["Our DFT code, r²SCAN single point with Bader charges (7 atoms, 10×10×10 k-mesh, spin-polarised): 80 s on 4 vCPUs (AMD EPYC)."]}}